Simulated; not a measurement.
{"formula": "RbThTe2Br", "space_group": "P2_1/m", "property": "Bader charges", "method": {"name": "r²SCAN+rVV10, with Bader's analysis of the density", "program": "our DFT code", "known_error": "In our tests on over 100 crystals, our DFT code's and VASP's mean charges of an element differed by 0.01 e in the median, and by about 0.3 e at most, in perchlorates, where our DFT code's match a calculation with all the electrons."}, "notes": ["A Bader charge is not an oxidation state: in a salt it's usually smaller, and in an alloy it also counts how the atoms share the space.", "Our own script averages the atoms' charges, and gives any maximum of the density on a bond between two like atoms of a non-metal or metalloid to those atoms.", "The values leave out spin–orbit coupling.", "The remaining notes are on the crystal's structure and ground state.", "The gap in r²SCAN+rVV10 is typically 20 to 30% too narrow, by our tests."], "caution": "The crystal's structure or ground state is in some doubt; see the notes after the results.", "values": {"mean_charges_e": {"Rb": 0.82, "Th": 2.13, "Te": -1.12, "Br": -0.71}, "mean_basin_volumes_Å3": {"Rb": 29.4, "Th": 23.7, "Te": 50.9, "Br": 45.3}}, "structure": {"cell": {"a": 9.666, "b": 4.558, "c": 9.737, "beta": 105.25}, "sites": [["Rb", "2e", 0.2278, 0.25, 0.3077], ["Th", "2e", 0.339, 0.25, 0.815], ["Te", "2e", 0.6275, 0.25, 0.385], ["Te", "2e", 0.6762, 0.25, 0.9599], ["Br", "2e", 0.0364, 0.25, 0.7167]], "relaxed_in": "r²SCAN+rVV10", "starting_structure": "a calculated one from the Alexandria database"}, "ground_state": {"method": "r²SCAN+rVV10", "program": "our DFT code", "energy_above_hull_meV_per_atom": 47, "magnetic_order": "none"}, "notes_on_the_results": {"notes": ["The basins leave out 3% of the cell, where the density is under 0.001 electrons per bohr³.", "The remaining notes are on the crystal's structure and ground state.", "The crystal's relaxation moved far from the starting structure."]}, "run_times": {"this_property": ["Our DFT code, r²SCAN+rVV10 single point with Bader charges (10 atoms, 100 k-points): 18 s on 16 vCPUs (Intel Xeon)."]}}